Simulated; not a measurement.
{"film": "amorphous SiOCN with 11% H", "guest": "V", "method": "Plane-wave PAW DFT in our DFT code, at Γ, in fixed periodic cells with one added atom of the guest. Many starts were proposed by a learned potential, and r²SCAN found every structure here, with a cutoff of 330 eV, coarse grids and a held total spin. Energies are single points at those structures, with a free spin and the program's search for lower electronic states, in r²SCAN, r²SCAN+rVV10 and PBEsol at 570 eV, and in HSE06 and DD-PBE0 at 510 eV. (The cutoffs are smooth, and the program's warnings quote their upper ends, 10% higher.) Another method may prefer another site, spin or path than r²SCAN's. DD-PBE0 is PBE0 with 1/ε∞ of exact exchange, here 0.36. A full shell with a wide gap was tested for a magnetic state only in r²SCAN. There is no spin–orbit coupling, and no thermal or zero-point term. A cell's highest filled and lowest empty Kohn–Sham levels are given where they lie at the guest, shifted for its images, which can put them outside the gap.", "cells": "The film is modelled by 5 periodic cells, with no surface, which were chosen from 12 for a low energy and a wide gap. Each was built from chosen groups, with no dangling bond, by Wooten, Winer and Weaire's bond switching on our own rough springs, at a chosen 2.25 g/cm³, so its chemistry is assumed, and a deposited film has more defects. The learned potential PET-MAD-S 1.6 then relaxed each, with or without a brief anneal, and kept whichever of 40 or more local disturbances lowered it, and r²SCAN+rVV10 relaxed it to zero stress. This record uses 3 of them.", "check_against_measurements": "We found no measured energy of solution or charge level to check these against. Ten ions' bonds in silica, two silicate glasses and As₂Se₃ were a mean of 3.7% from those in X-ray absorption, and mostly too long, which missed our mark of 3%. The measured ions have compensating charges nearby, which these lack, and six are in a glass of another composition.", "known_errors": "Cells scatter by a median 0.14 eV, and in 10 trials another seed's first search moved the stablest energy by a mean of 0.15 eV (each about 6% of a typical one), and at worst by 0.65 eV. In cells four times as large, 9 energies at charge +1 moved by a mean of 0.02 eV (about 1%), 16 at +2 by 0.10 eV (2%), and 10 at higher charges by 0.25 eV (5%), and at worst by 0.53 eV. About a tenth of charged sites have a potential that is centred away from the guest, and can be further off. VASP's r²SCAN, at the same structures, differed from 21 energies of solution by a mean of 0.04 eV (1.5%). A search twice as hard found a site over 0.1 eV lower for 16 of 81 charges, and ended that much higher for 3. Real films have rarer and deeper sites, and other defects, than a few small cells do, and their density may differ.", "film_alone": {"atoms_in_a_cell": {"Si": 40, "O": 40, "N": 18, "C": 10, "H": 14}, "density_g_per_cm3": 2.35, "r²SCAN_permittivity_at_Γ_as_a_median_of_three_cells": {"static": 4.79, "optical": 2.75}, "gap_at_Γ_eV": {"r²SCAN": 4.75, "r²SCAN+rVV10": 4.66, "PBEsol": 4.15, "HSE06": 5.63, "DD-PBE0": 7.36}}, "definitions": "An energy of solution is that of moving one atom from its own crystal (bcc V, relaxed in each semilocal method on a dense mesh), or from the vacuum, to the lowest site found in a cell. Any electrons go to or from the middle of that method's gap. A real contact sets another Fermi level, and each eV higher adds the charge × 1 eV, so a negative energy needn't mean that the metal dissolves. A charge is the whole cell's, and needn't be the guest's oxidation state. Its images are corrected by Kumagai and Oba's scheme. Charges from 0 to +3 were tried. A learned potential relaxed over 100 starts in a cell, in its voids and its bonds, and at each charge r²SCAN relaxed the lowest few and some others. The guest replaces no atom, so a slow reaction with the film could end lower. A charge has values only if r²SCAN leaves no loose electron, hole or spin in the film in at least half of the cells, though the film's own bonds may take up or give a pair of electrons. A level under 0 or over the gap lies in a band. Two of the film's atoms count as bonded up to 0.33 Å over their covalent radii's sum, unless both are Si, Ge, B or P and they share two or more N, O or C neighbours. A bond is listed as broken or made only if their distance also changes by over 0.5 Å, and a metal's contacts with metals, Si or Ge aren't listed.", "stablest_charge_at_mid-gap": {"r²SCAN": "0", "r²SCAN+rVV10": "0", "PBEsol": "+1", "HSE06": "0", "DD-PBE0": "0"}, "its_mean_energy_of_solution_eV": {"from_its_crystal": {"r²SCAN": 1.42, "r²SCAN+rVV10": 1.36, "PBEsol": 2.46}, "from_the_free_atom": {"r²SCAN": -3.23, "r²SCAN+rVV10": -3.55, "PBEsol": -3.51, "HSE06": -2.78, "DD-PBE0": -2.81}}, "references'_moments_μB": {"the_free_atom": 5.0}, "mean_charge_levels_over_the_valence_edge_eV": {"r²SCAN": {"+3/+2": -0.58, "+2/+1": 1.54, "+1/0": 2.16}, "r²SCAN+rVV10": {"+3/+2": -0.61, "+2/+1": 1.56, "+1/0": 2.15}, "PBEsol": {"+3/+2": -0.26, "+2/+1": 1.07, "+1/0": 2.18}, "HSE06": {"+3/+2": -0.05, "+2/+1": 2.42, "+1/0": 2.75}, "DD-PBE0": {"+3/+2": 0.73, "+2/+1": 3.58, "+1/0": 3.6}}, "methods_agree_on": {"the_stablest_charge": false, "the_sign_from_its_crystal": true, "the_sign_from_the_free_atom": true}, "by_charge": {"0": {"mean_from_its_crystal_eV": {"r²SCAN": 1.42, "r²SCAN+rVV10": 1.36, "PBEsol": 2.56}, "mean_from_the_free_atom_eV": {"r²SCAN": -3.23, "r²SCAN+rVV10": -3.55, "PBEsol": -3.41, "HSE06": -2.78, "DD-PBE0": -2.81}, "r²SCAN_lowest_sites": {"cell 1": {"from_its_crystal_eV": 1.78, "film's_bonds_changed": {"broken": {"Si–C": 1, "N–H": 1}, "made": {"Si–H": 1}}, "neighbours_Å": "N 2.04, O 2.15, O 2.18, O 2.22, N 2.27", "guest's_Bader_charge_e": 1.46, "cell's_moment_μB": 3.0, "guest's_Hirshfeld_moment_μB": 2.67, "highest_filled_level": {"over_the_film's_valence_edge_eV": 1.64, "share_on_the_guest": 0.83}, "lowest_empty_level": {"over_the_film's_valence_edge_eV": 3.75, "share_on_the_guest": 0.78}, "atoms_within_3.6_Å_of_the_guest_xyz": "N 0.72 -1.34 -1.36; O 1.98 -0.51 0.67; O 0.40 0.96 1.92; O -1.94 0.56 -0.91; N -1.58 -1.26 1.04; H -1.54 -2.11 0.49; Si -2.76 -0.12 0.38; Si 1.63 -0.19 2.25; Si 2.20 -1.66 -0.61; Si 0.24 -1.15 -2.95; Si -1.30 -1.49 2.84; Si -0.67 1.26 3.19; C 0.58 -1.47 3.15"}, "cell 2": {"from_its_crystal_eV": 1.21, "film's_bonds_changed": {"broken": {"N–H": 2}, "made": {"H–H": 1}}, "neighbours_Å": "H 1.95, N 2.03, O 2.12, N 2.13, O 2.33", "guest's_Bader_charge_e": 1.42, "cell's_moment_μB": 3.0, "guest's_Hirshfeld_moment_μB": 2.64, "highest_filled_level": {"over_the_film's_valence_edge_eV": 1.73, "share_on_the_guest": 0.8}, "lowest_empty_level": {"over_the_film's_valence_edge_eV": 4.05, "share_on_the_guest": 0.7}, "atoms_within_3.6_Å_of_the_guest_xyz": "H -0.49 1.58 -1.02; H -1.19 1.24 -0.98; N 0.01 -1.55 -1.31; O 1.11 -1.56 0.92; N 1.67 0.95 0.92; O -0.71 1.23 1.85; Si 2.16 -0.51 1.63; Si 0.74 -2.68 -0.24; Si 0.81 1.96 1.94; Si -0.88 -1.78 -2.72; O -2.70 -0.20 2.03; Si -1.68 0.61 3.04"}, "cell 3": {"from_its_crystal_eV": 1.26, "film's_bonds_changed": {"broken": {"Si–C": 1}}, "neighbours_Å": "C 2.15, O 2.21, O 2.38, Si 2.47, O 2.54, O 2.73", "guest's_Bader_charge_e": 1.26, "cell's_moment_μB": 3.0, "guest's_Hirshfeld_moment_μB": 2.7, "highest_filled_level": {"over_the_film's_valence_edge_eV": 2.72, "share_on_the_guest": 0.8}, "atoms_within_3.6_Å_of_the_guest_xyz": "C 1.18 -0.72 -1.65; O -0.72 1.78 -1.09; O -2.24 -0.15 -0.80; Si 1.04 1.75 1.40; O -0.95 -1.88 1.43; H 1.41 -1.74 -1.29; H 0.47 -0.90 -2.48; O -1.36 0.45 2.32; Si -1.92 1.01 -1.93; O -0.40 2.72 1.35; Si -1.36 2.90 0.07; Si -1.28 -1.08 2.88; O 1.24 1.29 3.03"}}}, "+1": {"mean_from_its_crystal_eV": {"r²SCAN": 1.63, "r²SCAN+rVV10": 1.54, "PBEsol": 2.46}, "mean_from_the_free_atom_eV": {"r²SCAN": -3.02, "r²SCAN+rVV10": -3.37, "PBEsol": -3.51, "HSE06": -2.72, "DD-PBE0": -2.73}, "r²SCAN_lowest_sites": {"cell 1": {"from_its_crystal_eV": 1.7, "charge_correction_in_that_eV": 0.32, "film's_bonds_changed": {"broken": {"N–H": 1}}, "neighbours_Å": "H 1.63, N 1.95, O 2.12, O 2.14, O 2.23, N 2.64", "guest's_Bader_charge_e": 1.67, "cell's_moment_μB": 2.0, "guest's_Hirshfeld_moment_μB": 1.87, "highest_filled_level": {"over_the_film's_valence_edge_eV": 0.54, "share_on_the_guest": 0.78}, "lowest_empty_level": {"over_the_film's_valence_edge_eV": 2.06, "share_on_the_guest": 0.76}, "atoms_within_3.6_Å_of_the_guest_xyz": "H 0.71 1.23 -0.80; N 0.52 -1.47 -1.18; O 0.16 0.65 2.01; O 1.85 -0.70 0.82; O -2.07 0.31 -0.76; N -1.74 -1.56 1.22; Si 2.04 -1.82 -0.45; Si 1.45 -0.44 2.40; H -1.59 -2.38 0.63; Si -2.86 -0.44 0.52; Si 0.04 -1.34 -2.81; N 0.10 0.32 -3.54; Si -0.88 1.00 3.31"}, "cell 2": {"from_its_crystal_eV": 1.76, "charge_correction_in_that_eV": 0.36, "film's_bonds_changed": {"broken": {"N–H": 1}}, "neighbours_Å": "H 1.65, N 1.95, O 2.05, N 2.24, O 2.26", "guest's_Bader_charge_e": 1.66, "cell's_moment_μB": 2.0, "guest's_Hirshfeld_moment_μB": 1.92, "highest_filled_level": {"over_the_film's_valence_edge_eV": -0.2, "share_on_the_guest": 0.78}, "lowest_empty_level": {"over_the_film's_valence_edge_eV": 1.8, "share_on_the_guest": 0.76}, "atoms_within_3.6_Å_of_the_guest_xyz": "H 0.47 0.96 -1.25; N -0.12 -1.54 -1.19; O 1.11 -1.47 0.90; N 1.72 1.00 1.04; O -0.65 1.09 1.88; Si 0.69 -2.69 -0.18; Si 2.18 -0.57 1.74; H 2.40 1.47 0.45; Si 0.72 2.01 2.07; Si -0.94 -1.78 -2.66; O -2.71 -0.22 2.08; Si -1.71 0.57 3.11"}, "cell 3": {"from_its_crystal_eV": 1.43, "charge_correction_in_that_eV": 0.35, "film's_bonds_changed": {"broken": {"Si–C": 1}}, "neighbours_Å": "C 2.00, H 2.01, O 2.15, O 2.18, O 2.43, Si 2.52, O 2.68", "guest's_Bader_charge_e": 1.46, "cell's_moment_μB": 2.0, "guest's_Hirshfeld_moment_μB": 1.99, "highest_filled_level": {"over_the_film's_valence_edge_eV": 0.36, "share_on_the_guest": 0.81}, "lowest_empty_level": {"over_the_film's_valence_edge_eV": 2.32, "share_on_the_guest": 0.67}, "atoms_within_3.6_Å_of_the_guest_xyz": "C 1.54 -0.55 -1.14; H 2.00 -0.13 -0.18; O -2.01 -0.14 -0.76; O -0.60 1.81 -1.05; O -0.83 -1.82 1.38; H 1.54 -1.65 -1.01; Si 0.99 1.80 1.47; O -1.30 0.46 2.29; Si -1.80 1.05 -1.93; O -0.38 2.78 1.38; Si -1.32 2.94 0.07; Si -1.21 -1.07 2.86; O 1.28 1.25 3.00; Si -3.05 -1.42 -1.00"}}}, "+2": {"mean_from_its_crystal_eV": {"r²SCAN": 2.47, "r²SCAN+rVV10": 2.32, "PBEsol": 3.47}, "mean_from_the_free_atom_eV": {"r²SCAN": -2.18, "r²SCAN+rVV10": -2.59, "PBEsol": -2.5, "HSE06": -2.32, "DD-PBE0": -2.63}, "r²SCAN_lowest_sites": {"cell 1": {"from_its_crystal_eV": 2.66, "charge_correction_in_that_eV": 1.32, "film's_bonds_changed": "none", "neighbours_Å": "O 2.12, O 2.17, O 2.17, O 2.19, O 2.32", "guest's_Bader_charge_e": 1.56, "cell's_moment_μB": 3.0, "guest's_Hirshfeld_moment_μB": 2.74, "highest_filled_level": {"over_the_film's_valence_edge_eV": -0.7, "share_on_the_guest": 0.88}, "lowest_empty_level": {"over_the_film's_valence_edge_eV": 1.62, "share_on_the_guest": 0.81}, "atoms_within_3.6_Å_of_the_guest_xyz": "O -1.80 -1.02 -0.44; O -1.15 -0.23 1.82; O 1.80 1.11 -0.51; O 0.86 -2.02 0.03; O -0.50 2.03 -1.01; Si 1.03 2.11 -1.62; Si -2.60 -0.75 1.02; Si 2.56 -1.99 0.22; O -0.61 -1.81 -2.67; Si -0.21 -3.30 0.35; Si -1.89 -2.14 -1.74; O -1.52 2.85 1.10; Si -0.45 -0.62 3.39; O -1.06 -2.99 1.67"}, "cell 2": {"from_its_crystal_eV": 2.35, "charge_correction_in_that_eV": 1.29, "film's_bonds_changed": "none", "neighbours_Å": "O 2.13, N 2.17, N 2.21, O 2.22, O 2.45", "guest's_Bader_charge_e": 1.49, "cell's_moment_μB": 3.0, "guest's_Hirshfeld_moment_μB": 2.72, "highest_filled_level": {"over_the_film's_valence_edge_eV": -0.58, "share_on_the_guest": 0.86}, "lowest_empty_level": {"over_the_film's_valence_edge_eV": 1.79, "share_on_the_guest": 0.78}, "atoms_within_3.6_Å_of_the_guest_xyz": "O 1.82 0.83 -0.73; N 0.50 -1.94 -0.83; N 0.65 -0.24 2.10; O -1.29 -1.48 1.04; O -0.19 1.42 -1.98; H 0.40 -1.91 -1.84; Si -0.85 -2.72 -0.01; Si 1.39 1.09 -2.29; Si -0.71 -1.27 2.59; Si 0.58 1.43 2.58; Si 2.70 1.52 0.49; N 1.53 2.37 1.47; O -0.97 1.94 2.45; Si 2.26 -1.03 2.19; O -2.55 1.84 -1.18; O 1.48 -0.36 -2.99; Si 1.99 -2.73 -0.30; N 1.84 -2.52 1.41; O -2.01 -2.76 -1.10"}, "cell 3": {"from_its_crystal_eV": 2.39, "charge_correction_in_that_eV": 1.34, "film's_bonds_changed": "none", "neighbours_Å": "O 2.11, O 2.15, O 2.15, O 2.23, N 2.35", "guest's_Bader_charge_e": 1.54, "cell's_moment_μB": 3.0, "guest's_Hirshfeld_moment_μB": 2.69, "highest_filled_level": {"over_the_film's_valence_edge_eV": -0.42, "share_on_the_guest": 0.83}, "lowest_empty_level": {"over_the_film's_valence_edge_eV": 1.63, "share_on_the_guest": 0.83}, "atoms_within_3.6_Å_of_the_guest_xyz": "O -1.59 -1.31 -0.44; O 0.72 -0.57 1.94; O 1.49 1.40 0.65; O -1.94 1.04 -0.33; N 1.47 -0.83 -1.64; Si 1.80 0.71 2.15; Si -2.70 -0.24 -1.14; Si -1.01 -2.54 -1.39; Si 1.70 2.47 -0.67; C -0.06 2.89 -1.27; Si 2.05 -2.34 -0.92; Si -1.86 2.68 -0.70; O -0.82 -1.74 -2.77; H -0.07 2.52 -2.31; C 0.52 -3.38 -0.79; Si 0.53 -2.00 2.83; O -0.36 -2.97 1.86; O 2.65 -2.31 0.55"}}}, "+3": {"mean_from_its_crystal_eV": {"r²SCAN": 5.42, "r²SCAN+rVV10": 5.26, "PBEsol": 5.81}, "mean_from_the_free_atom_eV": {"r²SCAN": 0.77, "r²SCAN+rVV10": 0.35, "PBEsol": -0.17, "HSE06": 0.55, "DD-PBE0": 0.32}, "r²SCAN_lowest_sites": {"cell 1": {"from_its_crystal_eV": 5.94, "charge_correction_in_that_eV": 2.86, "film's_bonds_changed": {"broken": {"Si–O": 1, "Si–N": 1}, "made": {"Si–N": 1, "Si–O": 1}}, "neighbours_Å": "O 1.78, O 2.14, O 2.16, O 2.18, O 2.19", "guest's_Bader_charge_e": 1.95, "cell's_moment_μB": 2.0, "guest's_Hirshfeld_moment_μB": 1.88, "lowest_empty_level": {"over_the_film's_valence_edge_eV": -0.74, "share_on_the_guest": 0.73}, "atoms_within_3.6_Å_of_the_guest_xyz": "O 0.80 -0.61 1.46; O 0.13 2.04 0.62; O -2.13 -0.34 0.18; O 1.16 1.23 -1.39; O -0.60 -1.86 -0.99; Si 0.28 2.62 -0.95; Si -2.04 -1.99 -0.12; O -1.18 2.44 -1.56; N -1.95 -0.13 2.74; Si 1.39 -1.23 2.91; Si -3.14 0.00 1.55; Si 0.10 2.93 2.04"}, "cell 2": {"from_its_crystal_eV": 5.21, "charge_correction_in_that_eV": 2.87, "film's_bonds_changed": {"broken": {"Si–C": 1}, "made": {"Si–O": 1}}, "neighbours_Å": "H 1.97, O 2.02, O 2.03, N 2.08, N 2.23, C 2.28", "guest's_Bader_charge_e": 1.69, "cell's_moment_μB": 2.0, "guest's_Hirshfeld_moment_μB": 1.83, "lowest_empty_level": {"over_the_film's_valence_edge_eV": -0.68, "share_on_the_guest": 0.72}, "atoms_within_3.6_Å_of_the_guest_xyz": "H 1.43 -0.60 1.21; O 1.13 1.51 0.73; O 0.02 1.48 -1.39; N -1.08 -1.63 0.69; N -0.81 -0.86 -1.90; C -1.93 1.00 0.69; C 1.62 -1.62 0.84; Si -1.17 0.79 -2.31; Si -2.14 -0.53 1.71; Si -1.84 -1.92 -0.87; Si 0.71 2.70 -0.44; Si 0.26 -2.82 1.25; Si 1.16 1.92 2.37; Si 2.35 -2.26 -0.80; Si -1.48 2.67 1.39; H 2.51 -1.81 1.46; Si 0.36 -1.81 -2.96; O -1.46 -0.34 3.15; O 1.05 0.61 3.30"}, "cell 3": {"from_its_crystal_eV": 5.1, "charge_correction_in_that_eV": 2.7, "film's_bonds_changed": {"broken": {"Si–O": 1, "Si–N": 1}, "made": {"Si–O": 2}}, "neighbours_Å": "N 1.87, O 1.96, N 2.05, N 2.12, O 2.21", "guest's_Bader_charge_e": 1.72, "cell's_moment_μB": 2.0, "guest's_Hirshfeld_moment_μB": 1.8, "highest_filled_level": {"over_the_film's_valence_edge_eV": -1.48, "share_on_the_guest": 0.76}, "lowest_empty_level": {"over_the_film's_valence_edge_eV": 0.42, "share_on_the_guest": 0.69}, "atoms_within_3.6_Å_of_the_guest_xyz": "N -0.41 -0.27 1.80; O 1.20 1.55 0.10; N -1.32 1.55 0.21; N -0.54 -1.06 -1.76; O 1.87 -0.63 -0.99; Si 2.57 0.56 -0.04; Si 1.01 -1.98 -1.51; Si -1.67 0.89 1.90; Si -0.02 2.74 -0.06; Si -2.23 -1.59 -1.44; O 0.90 -2.96 -0.24; N 2.84 -0.23 1.43; Si -2.79 1.37 -0.80; O -3.01 -0.22 -1.08; O -2.08 -2.51 -0.13; Si 0.09 -1.48 2.93; Si -0.58 -0.13 -3.29; O 0.35 1.19 -3.13"}}}}, "doubts": ["Some of these results are doubtful; see the notes after them."], "notes_on_the_results": {"doubts": ["No lower charge than the stablest was tried.", "At charge +3 in cell 1, the film ends 0.07 eV lower in r²SCAN once the guest is taken out again, and that gain isn't counted."]}, "run_times": ["the guest's starting places, by geometry alone, 3 runs: 9 to 14 s each on 4 vCPUs (AMD EPYC 9755).", "relaxations with a learned potential, and not DFT, 24 runs (123 atoms): 5 to 23 s each on one shared H100.", "relaxations at each charge, in r²SCAN at the searches' cutoff, in our DFT code, 3 runs (123 atoms): 220 to 253 s each on one H100.", "single points in r²SCAN, then r²SCAN+rVV10, then PBEsol, with the search for lower states, in our DFT code, 15 runs (122 to 123 atoms): 45 to 364 s each on 8 vCPUs (AMD EPYC, AMD EPYC 9755).", "single points in HSE06, then DD-PBE0, with the search for lower states, in our DFT code, 3 runs (122 atoms): 16 to 19 s each on one H200.", "relaxations at each charge, in r²SCAN at the searches' cutoff, in our DFT code, 2 runs (123 atoms): 844 to 1,336 s each on 4 vCPUs (AMD EPYC 9755).", "single points in HSE06, then DD-PBE0, with the search for lower states, in our DFT code, 12 runs (123 atoms): 32 to 77 s each on one H100.", "relaxations of the film with the guest taken out, in r²SCAN at the searches' cutoff, in our DFT code, 3 runs (122 atoms): 336 to 498 s each on 4 vCPUs (AMD EPYC 9755).", "single points in r²SCAN, with the search for lower states, in our DFT code, 3 runs (122 atoms): 47 to 135 s each on 8 vCPUs (AMD EPYC 9755).", "the free atom in r²SCAN, in our DFT code (1 atoms): 92 s on 8 vCPUs (AMD EPYC).", "the free atom in r²SCAN+rVV10, in our DFT code (1 atoms): 97 s on 8 vCPUs (AMD EPYC).", "the free atom in PBEsol, in our DFT code (1 atoms): 85 s on 8 vCPUs (AMD EPYC).", "the free atom in HSE06, in our DFT code (1 atoms): 114 s on 8 vCPUs (AMD EPYC).", "the free atom in DD-PBE0, in our DFT code (1 atoms): 324 s on 8 vCPUs (AMD EPYC 9755).", "the guest's own crystal, relaxed in r²SCAN, in our DFT code (1 atoms): 15 s on 8 vCPUs (AMD EPYC).", "the guest's own crystal, relaxed in r²SCAN+rVV10, in our DFT code (1 atoms): 14 s on 8 vCPUs (AMD EPYC).", "the guest's own crystal, relaxed in PBEsol, in our DFT code (1 atoms): 9 s on 8 vCPUs (AMD EPYC)."]}